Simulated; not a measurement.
{"formula": "ScZn2", "space_group": "P-62m", "property": "optical response and colour of a metal", "method": {"name": "r²SCAN", "program": "dft", "known_error": "In our tests on 21 metals, its reflectance near 633 nm missed the measured one by 4 percentage points in the median, but by 19 to 28 in copper, TiN and AuAl₂, and in an earlier test by 38 in VN."}, "notes": ["The spectrum is that of independent particles, without local fields or spin–orbit coupling. The free electrons' damping isn't calculated, but taken as 0.1 eV. The transitions between bands are smeared by 0.1 eV, and their lifetimes, which would smooth peaks and dips, are left out.", "A reflectance is a flat surface's at normal incidence, and the colour is that of its mirror reflection in daylight. They and ε are means over polarisations. The film is free-standing and has that mean ε, and the sunlight is AM1.5G. The sphere is far smaller than the wavelength, and a value for a range is a mean over photon energy.", "The lowest plasmon is taken as the first energy at which ε₁ rises through zero with an ε₂ under 2, or under 5 if that zero is sharp. The strongest peak of energy loss can lie far higher. Over 8 eV ε₁ often grazes zero, so the plasmon can be many eV wide, and another zero could have counted. Its energy hasn't been tested against measurement."], "structure": {"cell": {"a": 7.023, "c": 3.577}, "sites": [["Sc", "3f", 0.4068, 0, 0], ["Zn", "1a", 0, 0, 0], ["Zn", "2d", "1/3", "2/3", 0.5], ["Zn", "3g", 0.7377, 0, 0.5]], "relaxed_in": "r²SCAN", "starting_structure": "a calculated one from the Alexandria database"}, "values": {"unscreened_plasma_energy_of_free_electrons_eV": 3.9, "least_unscreened_plasma_energy_over_polarisations_eV": 2.67, "polarisation_of_plasmon_and_onset": "along c", "lowest_plasmon_eV": 13.33, "interband_onset_eV": null, "reflectance_percent": {"450 nm": 50, "550 nm": 61, "633 nm": 59, "650 nm": 59}, "permittivity_at_633_nm": {"ε1": -3.0, "ε2": 24}, "interband_ε2": {"0.5 eV": 76, "0.75 eV": 29, "1 eV": 30, "1.25 eV": 30, "1.5 eV": 26, "2 eV": 23, "3 eV": 9.7, "5 eV": 9.7}, "plasmonic_quality_−ε1/ε2_at_633_nm": 0.12, "colour_CIELAB": {"L*": 82, "a*": -3, "b*": 8, "C*": 9}, "sunlight_absorbed_by_an_opaque_piece_percent": 41, "daylight_through_a_10_nm_film_percent": 23, "width_of_hyperbolic_range_eV": 0.0, "absorption_of_a_small_sphere_in_water_um2_per_um3": {"400 to 700 nm": 19, "700 to 1350 nm": 5.1}, "mean_interband_ε2_from_800_to_2500_nm": 34}, "ground_state": {"method": "r²SCAN", "program": "dft", "energy_above_hull_meV_per_atom": 19, "magnetic_order": "none"}, "notes_on_the_results": {"notes": ["The free electrons' plasma energy is 3.90 eV (2.7 across c and 5.6 along c). The plasmon is given for light polarised along c, where the crystal conducts best. That polarisation's ε₁ first rises through zero at 3.49 eV, but with an ε₂ of 8.8 that is too damped to count as a plasmon. The lowest zero that is sharp, or has little loss, is the plasmon at 13.33 eV.", "Up to 8 eV, the mean ε₂ of the transitions between bands has a local peak of 12 at 4.3 eV. For light polarised along c, the ε₂ of the transitions between bands is already over 1 at 0.3 eV, the lowest energy that is looked at, so no onset is given. A clear window, in which it stays under 1 just above the plasmon, is looked for only where the plasmon lies under 5 eV.", "The absorption of a small sphere of it in water has no strong, clear peak between 0.5 and 5 eV, but rises to 55 μm² per μm³ by 5 eV. The sphere's plasmon needs ε₁ near −3.5 and a small ε₂.", "From 0.84 eV to 1.88 eV, ε₁ is negative for one polarisation and positive for another, and that is the widest of several such stretches. But to count as hyperbolic it has to be larger in size than ε₂ in both, and no such range is 0.05 eV wide. Within that stretch it comes nearest at 1.00 eV, where ε is 9.5 + 34i across c and −9.9 + 26i along c.", "The remaining notes are on the crystal's structure and ground state.", "The crystal lies 19 meV per atom above another structure of this formula, one built by analogy with a form of LuZn₂, in space group P6/mmm."]}, "run_times": {"this_property": ["r²SCAN single point with independent-particle optics (9 atoms, 432 k-points, 115 bands, k·p interpolation between the k-points): 36 s on 4 vCPUs (AMD EPYC)."]}}